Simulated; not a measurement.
{"formula": "Y5GeS4", "space_group": "I4/m", "property": "plasma frequency and Fermi velocity", "method": {"name": "r²SCAN", "program": "The DFT code and BoltzTraP2 26.3.1", "known_error": "In our tests on 28 metals, its plasma frequencies missed the measured ones by 13% in the median and were mostly too high, most of all in the magnets Fe and FeSn, at 1.7 and 2.6 times the measured."}, "notes": ["BoltzTraP2 interpolated the bands from 352 irreducible k-points. The sums over the Fermi surface are at 300 K, without spin–orbit coupling. The plasma frequency is Drude's, unscreened. All electrons are taken to have one mean free path λ, which isn't calculated. Correlations that make electrons heavier are left out."], "structure": {"cell": {"a": 8.872, "c": 5.606}, "sites": [["Y", "2a", 0, 0, 0], ["Y", "8h", 0.201, 0.3997, 0], ["Ge", "2b", 0, 0, 0.5], ["S", "8h", 0.0999, 0.6982, 0]], "relaxed_in": "r²SCAN", "starting_structure": "a calculated one from the Alexandria database"}, "values": {"plasma_frequency_eV": 4.86, "rms_fermi_velocity_1e5_m_per_s": 7.62, "resistivity_times_mean_free_path_1e-16_ohm_m2": 16.6, "lowest_plasma_frequency_eV": 4.64, "highest_plasma_frequency_eV": 5.28, "resistivity_times_mean_free_path_along_best_axis_1e-16_ohm_m2": 14.2, "resistivity_times_mean_free_path_along_worst_axis_1e-16_ohm_m2": 18.2}, "ground_state": {"method": "r²SCAN", "program": "dft", "energy_above_hull_meV_per_atom": 1, "magnetic_order": "none"}, "notes_on_the_results": {"notes": ["The plasma frequency is 4.64 eV in the ab plane and 5.28 along c, with a root mean square of 4.86. On their own k-mesh, these sums have 0.34 states per eV and atom at the Fermi level.", "The resistivity times λ is 18.2 × 10⁻¹⁶ Ω m² in the ab plane and 14.2 along c, with a harmonic mean of 16.6."]}, "run_times": {"this_property": ["r²SCAN single point with band energies (10 atoms, 256 k-points, bands at 50 k-points): 19 s on 4 vCPUs (AMD EPYC).", "r²SCAN single point with band energies, 4 runs (10 atoms, 256 k-points): from 11 s (bands at 168 k-points) to 28 s (bands at 320 k-points) on 16 vCPUs (AMD EPYC), summing to 70 s.", "BoltzTraP2, band interpolation and Boltzmann transport, 3 runs (10 atoms, 6 bands): from 7 s (352 irreducible k-points) to 9 s (50 irreducible k-points) on 4 vCPUs (Intel Xeon), summing to 24 s.", "Together these used 22 vCPU-minutes."]}}